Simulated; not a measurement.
{"formula": "LaCo4Ge6", "space_group": "I-42m", "property": "Bader charges", "method": {"name": "r²SCAN, with Bader's analysis of the density", "program": "our DFT code", "known_error": "In our tests on over 100 crystals, our DFT code's and VASP's mean charges of an element differed by 0.01 e in the median, and by about 0.3 e at most, in perchlorates, where our DFT code's match a calculation with all the electrons."}, "notes": ["A Bader charge is not an oxidation state: in a salt it's usually smaller, and in an alloy it also counts how the atoms share the space.", "Our own script averages the atoms' charges, and gives any maximum of the density on a bond between two like atoms of a non-metal or metalloid to those atoms.", "Electrons between the atoms, as in an electride, count as an atom's unless the density has a maximum there.", "The remaining notes are on the crystal's structure and ground state.", "r²SCAN puts the magnetic metals Cr, Fe and Co too low in energy beside many of their compounds, so one that has been made can seem unstable, most of all where that element is among its competing phases."], "values": {"mean_charges_e": {"La": 1.48, "Co": -0.26, "Ge": -0.07}, "mean_basin_volumes_Å3": {"La": 19.4, "Co": 12.4, "Ge": 17.1}}, "structure": {"cell": {"a": 6.342, "c": 8.51}, "sites": [["La", "2a", 0, 0, 0], ["Co", "8i", 0.1689, 0.1689, 0.4094], ["Ge", "4c", 0, 0.5, 0], ["Ge", "8i", 0.1824, 0.1824, 0.6914]], "relaxed_in": "r²SCAN", "starting_structure": "a calculated one from the Alexandria database"}, "ground_state": {"method": "r²SCAN", "program": "our DFT code", "energy_above_hull_meV_per_atom": 56, "magnetic_order": "none"}, "run_times": {"this_property": ["Our DFT code, r²SCAN single point with Bader charges (11 atoms, 8×8×8 k-mesh): 46 s on 4 vCPUs (AMD EPYC)."]}}